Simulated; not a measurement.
{"formula": "Y2O2Te", "space_group": "I4/mmm", "property": "point defect", "of": {"defect": "Mg on Y's site"}, "method": {"name": "DD-RSH-CAM supercell at one k-point, with the atoms held where r²SCAN left them after a search in PBEsol, and corrected for its size", "program": "VASP 6.6.1, with our DFT code for the band gap and the permittivities, and pydefect 0.10.1 for the correction", "known_error": "Four deep acceptors' levels were 0.4 to 1.2 eV deeper than measured."}, "notes": ["Charges from +1 to −1 were calculated, in a supercell of 60 atoms whose images lie 11.1 Å apart. There, at one mean-value k-point, away from Γ, VASP relaxed eight defect structures with PBEsol, and then, with r²SCAN, the best at each charge that the defect held. A relaxation stops, often at its first step in the second functional, once it is predicted to gain under 4 meV more in the first or 8 meV in the second, and that gain is counted. One that runs out of steps may have up to 50 meV left. The size correction (after Kumagai and Oba) uses a static permittivity of 14 to 28 by axis.", "The remaining notes are on the crystal's structure and ground state.", "The gap in r²SCAN is typically 20 to 30% too narrow, by our tests."], "caution": "Some of these results are doubtful; see the notes after them.", "structure": {"cell": {"a": 3.924, "c": 12.464}, "sites": [["Y", "4e", 0, 0, 0.3367], ["O", "4d", 0, 0.5, 0.25], ["Te", "2a", 0, 0, 0]], "relaxed_in": "r²SCAN", "starting_structure": "a calculated one from the Materials Project"}, "values": {"stable_charges": null, "transition_levels": null}, "ground_state": {"method": "r²SCAN", "program": "our DFT code", "energy_above_hull_meV_per_atom": 0, "magnetic_order": "none"}, "notes_on_the_results": {"notes": ["VASP then ran DD-RSH-CAM on two of the defect's structures and on the perfect cell, with the atoms held. Those are the states that were stable in r²SCAN or might become so, and the hybrid hasn't tested any other charge. The valence-band top is the perfect cell's highest level, moved by r²SCAN's step from its k-point to the true top, and the gap of 1.9 eV is DD-RSH-CAM's by our DFT code. These values leave out spin–orbit coupling, which narrows the ground state's gap by 0.02 eV. DD-RSH-CAM's share of exact exchange falls from 100% at short range to 16% at long range, which is the inverse of the crystal's electronic permittivity, and is half way between at 0.4 Å.", "Its levels in DD-RSH-CAM aren't settled, since at a charge of 0 a carrier has a wide orbital, which in so small a cell gains up to 0.3 eV too much by exchange with itself.", "Counting from the valence-band top, the study from r²SCAN's energies, in HSE06's gap of 1.7 eV, has (0/−1) at 0.37 eV. That puts (0/−1) 1.28 eV below HSE06's conduction-band bottom. That study's energy at a charge of 0 isn't plain r²SCAN's, whose self-interaction tends to spread a carrier. The trapped hole's energy is taken from its orbital, as calculated in the same structure without that carrier.", "These further numbers aren't settled. By DD-RSH-CAM's own states, at 0 and −1, (0/−1) lies 0.50 eV above the valence-band top. The energy of so spread a hole depends on the cell. At its one k-point, the perfect crystal's highest filled level lies 0.17 eV below the valence-band top, and the hole gains up to 0.27 eV by exchange with itself."]}, "run_times": {"this_property": ["Our DFT code, r²SCAN DFPT permittivity and Born charges with their ground state (5 atoms, 147 k-points, further k-points of its own for the field's response): 15 s on 4 vCPUs (AMD EPYC 9R45).", "Our DFT code, RPA@r²SCAN dielectric matrix at one q-point with its ground state (5 atoms, 9 k-points, 861 empty bands, 150 eV screening cutoff): 13 s on 4 vCPUs (AMD EPYC).", "Our DFT code, DD-RSH-CAM single point (5 atoms, 147 k-points): 4.5 min on 16 vCPUs (AMD EPYC).", "Our DFT code, DD-RSH-CAM's screened stand-in single point with band energies (5 atoms, 147 k-points, bands at 4 k-points): 9.0 min on 16 vCPUs (AMD EPYC).", "Our DFT code, r²SCAN single point (5 atoms, 100 k-points): 4 s on 4 vCPUs (AMD EPYC).", "Our DFT code, HSE06 single point with band energies (5 atoms, 147 k-points, bands at 4 k-points): 6.1 min on 16 vCPUs (AMD EPYC).", "Our DFT code, r²SCAN single point with band energies (5 atoms, 243 k-points, bands at 4 k-points): 5 s on 4 vCPUs (AMD EPYC).", "Our DFT code, r²SCAN DFPT Γ-point phonons, permittivity and Born charges with their ground state (5 atoms, 147 k-points, further k-points of its own for the field's response): 34 s on 4 vCPUs (AMD EPYC).", "pydefect, finite-size charge corrections, 13 runs: 2 to 7 s each on 4 vCPUs, summing to 48 s.", "Its runs, timed or not, include those on the perfect crystal, and the semilocal search for the defect's structures."]}}